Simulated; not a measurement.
{"formula": "ScVO4", "space_group": "I4_1/amd", "property": "point defect", "of": {"defect": "Cl on O's site"}, "method": {"name": "HSE06 supercell at one k-point, with the atoms relaxed from where r²SCAN left them after a search in PBEsol, and corrected for its size, with r²SCAN's changes of energy in a larger supercell of 192 atoms", "program": "VASP 6.6.1, with our DFT code for the band gap and the permittivities, and pydefect 0.10.1 for the correction", "known_error": "Twenty donors' levels were 0.13 eV from measured ones on average, but the eight deeper than 0.1 eV were 0.3 off and the worst 1.2; those tests had no larger supercell and no relaxation in the hybrid."}, "notes": ["Charges from +1 to −1 were calculated, in a supercell of 72 atoms whose images lie 9.6 Å apart. There, at one mean-value k-point, away from Γ, VASP relaxed seven defect structures with PBEsol, and then, with r²SCAN, the best at each charge that the defect held. A relaxation stops, often at its first step in the second functional, once it is predicted to gain under 4 meV more in the first or 8 meV in the second, and that gain is counted. One that runs out of steps may have up to 50 meV left. The size correction (after Kumagai and Oba) uses a static permittivity of 13 to 28 by axis.", "Only the nearest neighbours are listed, so longer bonds may be left out.", "In such a compound of V, HSE06's gap may be too wide as well as too narrow, and the levels' depths err with it.", "The remaining notes are on the crystal's structure and ground state.", "In our tests on thirteen oxides of pentavalent V, the gap in r²SCAN was from 13% narrower than the measured one to 30% wider, and more often wider."], "caution": "Some of these results are doubtful; see the notes after them.", "structure": {"origin_choice": 2, "cell": {"a": 6.781, "c": 6.116}, "sites": [["Sc", "4a", 0, 0.75, 0.125], ["V", "4b", 0, 0.25, 0.375], ["O", "16h", 0, 0.0571, 0.197]], "relaxed_in": "r²SCAN", "starting_structure": "a measured one from the Crystallography Open Database"}, "values": {"host_band_gap_eV": 4.24, "stable_charges": [1, 0], "further_charges_may_be_stable": true, "transition_levels": [{"charges": "+1/0", "above_valence_band_eV": 2.83, "below_conduction_band_eV": 1.42}], "capture_of_a_carrier": {"charge_before": 0, "captures": "hole", "zero_phonon_line_eV": 2.83, "relaxation_energy_eV": 1.13, "mean_phonon_energy_meV": 78, "huang_rhys_factor": 14.6, "classical_barrier_to_nonradiative_capture_eV": 0.63, "emission_peak_if_radiative_eV": 1.69, "emission_width_at_300_K_eV": 0.73}}, "ground_state": {"method": "r²SCAN", "program": "our DFT code", "energy_above_hull_meV_per_atom": 0, "magnetic_order": "none"}, "notes_on_the_results": {"notes": ["VASP then relaxed the perfect cell and two of the defect's structures in HSE06, on the same lattice. The perfect cell's atoms moved by up to 0.01 Å, which gained 0.13 eV, and the defect's structures were given the same moves beforehand. The valence-band top is the perfect cell's highest level, moved by r²SCAN's step from its k-point to the true top. The gap of 4.24 eV is HSE06's by our DFT code on r²SCAN's structure, plus the 0.08 eV by which relaxing widened it at the cell's k-point.", "With r²SCAN, VASP also relaxed the states that are stable or nearly so in a larger supercell, of 192 atoms whose images lie 13.6 Å apart, and corrected them likewise. That changed their energies by +0.06 eV at +1 and −0.08 eV at 0. HSE06 wasn't run in that cell, and its energies at those charges are given the same changes. A still larger cell might move a level by up to as much again, either way.", "As the Fermi level rises through the gap, the defect's charge goes from +1 to 0. (+1/0) lies 2.83 eV above the valence-band top and 1.42 eV below the conduction-band bottom. No negative state was found to be stable in the gap.", "Counting from the valence-band top, the study from r²SCAN's energies, in HSE06's gap of 4.16 eV on r²SCAN's structure, has (+1/0) at 3.13 eV.", "At a charge of +1, it has 1 V at 2.15 Å and 2 Sc at 2.48 to 2.63 Å, where O had 1 V at 1.69 Å and 2 Sc at 2.14 to 2.37 Å. At a charge of 0, with one unpaired electron and 90% of the atoms' spin on one V, it has 1 V at 2.20 Å and 2 Sc at 2.47 to 2.60 Å, where O had 1 V at 1.69 Å and 2 Sc at 2.14 to 2.37 Å.", "The defect's own relaxation in HSE06 gained 0.01 eV at +1 and 0.04 eV at 0.", "At a charge of 0 the defect can capture a hole from the valence-band top, which frees 2.83 eV. The atoms then move, by 2.6 amu^½ Å in mass-weighted distance, and give 1.13 eV to phonons, so the emission peaks at 1.69 eV. Of that relaxation, 0.30 eV is the correction for the cell's size, mostly for the ions' polarisation beyond it. The motion and its forces are only those within the cell. By the forces that set off that motion, the phonons' mean energy is 78 meV, and so the Huang–Rhys factor is 15. That makes the band 0.70 eV wide at half its height in the cold, and 0.73 eV at 300 K. The two states' parabolas cross 0.63 eV up, which is the classical barrier to capture without light. Any error in HSE06's gap passes into these energies. Stiff modes rule the phonons' mean energy, so the Huang–Rhys factor is a lower bound. In our one test, HSE06 put the emission of C in GaN 0.6 eV too low.", "At a charge of −1 the extra electrons spread widely from each of the search's usual starting structures that settled in PBEsol, whose conduction band lies too low. So three distorted starting structures were relaxed again at a k-point where that band lies 0.33 eV higher. None gave a settled structure with those electrons localised in the gap. A DX centre isn't ruled out."]}, "run_times": {"this_property": ["Our DFT code, r²SCAN single point (12 atoms, 4×4×4 k-mesh): 4 s on 4 vCPUs (Intel Xeon).", "Our DFT code, HSE06 single point (12 atoms, 32 k-points): 7 s on 16 vCPUs (AMD EPYC).", "Our DFT code, r²SCAN single point with band energies (12 atoms, 5×5×5 k-mesh, bands at 4 k-points): 4 s on 4 vCPUs (Intel Xeon).", "Our DFT code, r²SCAN DFPT Γ-point phonons, permittivity and Born charges with their ground state (12 atoms, 4×4×4 k-mesh, further k-points of its own for the field's response): 4 s on one H100 GPU.", "pydefect, finite-size charge corrections, 10 runs: 2 to 3 s each on 4 vCPUs, summing to 21 s.", "Its runs, timed or not, include those on the perfect crystal, and the semilocal search for the defect's structures."]}}